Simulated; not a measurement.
{"formula": "CsC3ON3", "space_group": "P2_1/c", "property": "large polarons", "method": {"name": "r²SCAN, by Fröhlich's model and Feynman's solution of it, from the band masses, the Born charges and the vibrations at Γ", "program": "dft", "known_error": "In our tests on six simple semiconductors and halides, the electrons' coupling lay within 20% of the value that follows from measurements in five (listed by Devreese, arXiv:cond-mat/0004497) and was half of it in CuCl (whose measured phonon we took from memory), and holes, edges of d or f bands and compounds of Pb, Bi or Po weren't tested."}, "notes": ["Masses are in electron masses, at the polar phonons' energy from each band edge, and α is the Fröhlich coupling. The model leaves out short-range forces, which can trap a carrier whatever its α.", "Here k is in the reciprocal vectors of the cell that is given.", "The remaining notes are on the crystal's structure and ground state.", "The gap in r²SCAN is typically 20 to 30% too narrow, by our tests."], "values": {"electron_frohlich_coupling": null, "electron_polaron_binding_meV": null, "electron_polaron_mass_m_e": null, "hole_frohlich_coupling": 17.9, "hole_polaron_binding_meV": null, "hole_polaron_mass_m_e": null, "mean_longitudinal_polar_phonon_meV": 17}, "structure": {"cell": {"a": 7.933, "b": 12.734, "c": 5.672, "beta": 94.73}, "sites": [["Cs", "4e", 0.21, 0.1092, 0.3691], ["C", "4e", 0.1449, 0.6457, 0.5937], ["C", "4e", 0.285, 0.6312, 0.461], ["C", "4e", 0.4505, 0.6527, 0.5579], ["O", "4e", 0.3777, 0.5845, 0.1157], ["N", "4e", 0.0259, 0.6557, 0.6978], ["N", "4e", 0.2531, 0.5952, 0.236], ["N", "4e", 0.4087, 0.1668, 0.8781]], "relaxed_in": "r²SCAN", "starting_structure": "a measured one from the Crystallography Open Database"}, "ground_state": {"method": "r²SCAN", "program": "dft", "energy_above_hull_meV_per_atom": 528, "magnetic_order": "none"}, "notes_on_the_results": {"notes": ["ε∞ is 2.63 and ε₀ is 5.07, and 1/ε∞ − 1/ε₀, as a mean over directions, is 0.186. The longitudinal polar modes that screen most lie between 10 and 27 meV.", "Electrons, at Γ: their bands are flat in some direction, so they have no mass, and the model doesn't apply.", "Holes, at the zone-boundary point k = (0.5, 0, 0): the conductivity mass is 7.1, and α uses ⟨√m⟩² = 9.0, over 4 bands. Summed over the polar modes, α is 17.87, and with a mean phonon of 17 meV the length √(ħ/2mω) is 5.0 Å. The polaron is bound by 631 meV, and its mass is 70000. With the band's anisotropy, the coupling is taken to add to the polaron's mass as α = 26.98 would in a round band. The bands' mixing, which is left out, would make the polaron heavier. By direction and band, the masses run from about 2.3 to 330 or more, so one mass stands for them only roughly. The polaron's binding and mass count as no value, since so strongly coupled a carrier may well trap itself and hop, which a large polaron's model doesn't describe."]}, "run_times": {"this_property": ["r²SCAN DFPT Γ-point phonons, permittivity and Born charges with their ground state (32 atoms, 36 k-points, further k-points of its own for the field's response): 48 s on 16 vCPUs (AMD EPYC).", "r²SCAN single point with band energies, 4 runs (32 atoms, 16 k-points): from 10 s (bands at 10 k-points) to 20 s (bands at 105 k-points) on 16 vCPUs, summing to 60 s.", "Together these used 29 vCPU-minutes."]}}